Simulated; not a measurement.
{"formula": "RbMnNpO6", "space_group": "P312", "property": "magnetic ground state among collinear orders", "method": {"name": "r²SCAN+U (U = 1.7 eV on Mn and 1 eV on Np)", "program": "dft", "known_error": "On oxides and halides with a U in our tests, it told rightly whether a magnet has a net moment or is an antiferromagnet in 158 of 184, missed measured ordered moments by 0.3 μB on average, and gave an order to 10 of 11 that really have none."}, "notes": ["The moments are spins alone, and a site's is that within a sphere whose radius is about 0.4 of its atom's shortest bond.", "The values with spin–orbit coupling rest on a further run, with no atom moved and the spins started along c. All the others leave it out.", "In our tests on oxides, the gap in r²SCAN with a U missed measured ones by 0.5 eV on average, and was about as often too wide as too narrow.", "With spin–orbit coupling a gap in r²SCAN+U is usually too narrow, so it needn't be nearer the real one than the gap without."], "caution": "Some of these results are doubtful; see the notes after them.", "structure": {"cell": {"a": 5.249, "c": 6.304}, "sites": [["Rb", "1a", 0, 0, 0], ["Mn", "1d", "1/3", "2/3", 0.5], ["Np", "1f", "2/3", "1/3", 0.5], ["O", "6l", 0.0151, 0.385, 0.6678]], "relaxed_in": "r²SCAN+U (U = 1.7 eV on Mn and 1 eV on Np)", "starting_structure": "a calculated one from the Alexandria database"}, "values": {"magnetic_order": "ferromagnetic", "kind_of_order_is_decided_in_this_method": false, "net_moment_μB_per_formula_unit": 3.0, "magnetisation_T": 0.23, "site_moments_μB": {"Mn": 2.57, "Np": 0.11}, "with_spin_orbit": {"sizes_of_spin_moments_μB": {"Mn": 2.57}, "net_spin_moment_μB_per_formula_unit": 3.0}, "without_it_on_the_same_k_points": {"sizes_of_spin_moments_μB": {"Mn": 2.57}, "net_spin_moment_μB_per_formula_unit": 3.0}, "list_of_orders": [{"order": "parallel spins", "energy_meV_per_magnetic_atom": 0}, {"order": "spins opposed in none of the Mn–Mn pairs at 5.25 Å and all at 6.30 Å", "energy_meV_per_magnetic_atom": 0.0}, {"order": "spins opposed in 2/3 of the Mn–Mn pairs at 5.25 Å and all at 6.30 Å", "energy_meV_per_magnetic_atom": 0.5}, {"order": "spins opposed in 2/3 of the Mn–Mn pairs at 5.25 Å and none at 6.30 Å", "energy_meV_per_magnetic_atom": 0.5}]}, "ground_state": {"method": "r²SCAN+U", "program": "dft", "energy_above_hull_meV_per_atom": 125}, "notes_on_the_results": {"notes": ["By their coarse meshes of k-points, the list's energies can be several meV off.", "The lowest orders that were compared lie within 1 meV per magnetic atom of each other, so in this method the crystal would order only below about 10 K, if at all, unless other pairs of spins couple more strongly.", "The magnetic order is undecided, since the lowest states are too close to rank with confidence. One of them has opposed spins and no net moment, and the values are for another.", "This is the lowest state found from five collinear starts. The list's distances and energies, per Mn, are from rougher runs with fewer k-points, on the structure relaxed from parallel spins. With the full k-points, and relaxed only where that promised a gain, the best other state lies within 0.1 meV per Mn of it. In the rougher runs, an opposed order at +0.5 meV per Mn has a gap in r²SCAN+U that is 0.17 eV wider than parallel spins'. The list leaves out the state without moments, which lies at +2760."]}}